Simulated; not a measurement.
{"formula": "SrAgAsO4", "space_group": "Cmcm", "property": "phonon spectrum", "method": {"name": "harmonic phonons by finite displacements in r²SCAN", "program": "Our DFT code for the forces and phonopy 4.13 for the interpolation, with our own scripts for the force constants and sums", "known_error": "In our tests of r²SCAN, 11 of 136 crystals with a measured structure had an imaginary mode, and in 7 crystals whose lowest mode was at 20i to 73i cm⁻¹, VASP's lay within 9 cm⁻¹ of it."}, "notes": ["The force constants are from frozen waves at 6 distinct wavevectors, on a superlattice that is at least 11 Å across.", "The LO–TO splitting is from Born charges and ε∞ found by perturbation theory in our DFT code with r²SCAN.", "The optical frequencies at Γ are without the shift of the longitudinal modes.", "The zone's boundary is listed only where a wave doubles the cell.", "The dispersion's lines are in the reciprocal axes of the conventional cell, and run from Γ up to the wave that doubles the primitive cell. A point with * is interpolated, which is least sure for the lowest branches, and can make a real mode imaginary. At ζ = 0 the longitudinal modes have their shift for that direction.", "A negative frequency is an imaginary one.", "Wavevectors q are in the reciprocal axes of the conventional cell. After ≡ comes the shortest equivalent one.", "The remaining notes are on the crystal's structure and ground state.", "r²SCAN puts Cu's and Ag's filled d levels too high, so such a compound's gap is typically 0.8 to 1.5 eV too narrow, and can close."], "caution": "Some of these results are doubtful; see the notes after them.", "values": {"has_imaginary_modes": true, "most_imaginary_frequency_cm-1": -25, "most_imaginary_at": "q = (1, 0, 0) ≡ (0, 1, 0)", "highest_frequency_cm-1": 872, "optical_frequencies_at_gamma_cm-1": [33, 41, 49, 52, 66, 79, 83, 107, 128, 131, 149, 154, 162, 180, 182, 183, 188, 194, 204, 261, 267, 333, 333, 333, 338, 354, 362, 391, 402, 406, 442, 765, 772, 793, 800, 803, 827, 832, 834], "highest_longitudinal_frequency_at_gamma_cm-1": 872, "frequencies_at_zone_boundary_cm-1": {"q = (1, 0, 0) ≡ (0, 1, 0)": [-25, 26, 41, 49, 53, 62, 62, 81, 84, 88, 114, 115, 122, 151, 159, 167, 172, 181, 190, 191, 204, 208, 247, 253, 326, 331, 337, 348, 359, 376, 408, 411, 439, 441, 766, 773, 813, 814, 818, 819, 826, 851], "q = (1/2, 1/2, 0)": [-7, 38, 39, 44, 50, 72, 75, 80, 86, 110, 120, 128, 130, 150, 153, 168, 177, 183, 185, 192, 193, 216, 248, 258, 328, 328, 345, 359, 364, 377, 397, 406, 426, 429, 772, 788, 793, 811, 818, 821, 828, 855], "q = (1, 0, 1/2) ≡ (0, 1, 1/2)": [33, 33, 53, 53, 54, 54, 89, 89, 106, 106, 107, 107, 129, 129, 161, 161, 170, 170, 183, 183, 189, 189, 239, 239, 331, 331, 352, 352, 362, 362, 400, 400, 452, 452, 770, 770, 812, 812, 826, 826, 833, 833], "q = (0, 0, 1/2)": [37, 37, 51, 51, 71, 71, 83, 83, 95, 95, 114, 114, 119, 119, 162, 162, 173, 173, 183, 183, 197, 197, 257, 257, 329, 329, 349, 349, 350, 350, 406, 406, 447, 447, 768, 768, 795, 795, 826, 826, 858, 858], "q = (1/2, 1/2, 1/2)": [41, 41, 73, 73, 81, 81, 98, 98, 110, 110, 115, 115, 125, 125, 147, 147, 170, 170, 185, 185, 196, 196, 240, 240, 340, 340, 352, 352, 359, 359, 405, 405, 434, 434, 784, 784, 794, 794, 823, 823, 844, 844]}, "dispersion_cm-1": {"(ζ, 0, 0)": {"ζ = 0": [0, 0, 0, 33, 41, 52, 59, 66, 79, 90, 107, 128, 131, 149, 154, 162, 180, 182, 183, 194, 204, 241, 261, 267, 333, 333, 338, 354, 362, 373, 391, 402, 406, 442, 772, 793, 800, 803, 827, 832, 834, 834], "ζ = 1/2*": [22, 29, 31, 45, 51, 72, 77, 79, 101, 106, 118, 126, 133, 152, 163, 176, 176, 182, 182, 186, 187, 214, 248, 258, 328, 332, 341, 364, 365, 378, 389, 408, 427, 428, 772, 783, 804, 810, 822, 823, 827, 845], "ζ = 1": [-25, 26, 41, 49, 53, 62, 62, 81, 84, 88, 114, 115, 122, 151, 159, 167, 172, 181, 190, 191, 204, 208, 247, 253, 326, 331, 337, 348, 359, 376, 408, 411, 439, 441, 766, 773, 813, 814, 818, 819, 826, 851]}, "(0, ζ, 0)": {"ζ = 0": [0, 0, 0, 33, 41, 49, 52, 66, 79, 83, 110, 128, 131, 149, 154, 162, 182, 183, 188, 193, 204, 233, 261, 267, 333, 333, 333, 338, 354, 366, 402, 406, 442, 442, 765, 772, 800, 803, 812, 827, 832, 872], "ζ = 1/2*": [-16, 16, 27, 42, 52, 74, 78, 79, 79, 83, 100, 104, 135, 143, 149, 156, 181, 189, 189, 197, 206, 216, 255, 261, 328, 332, 335, 345, 357, 374, 405, 405, 442, 442, 765, 773, 806, 807, 816, 824, 827, 864], "ζ = 1": [-25, 26, 41, 49, 53, 62, 62, 81, 84, 88, 114, 115, 122, 151, 159, 167, 172, 181, 190, 191, 204, 208, 247, 253, 326, 331, 337, 348, 359, 376, 408, 411, 439, 441, 766, 773, 813, 814, 818, 819, 826, 851]}, "(0, 0, ζ)": {"ζ = 0": [0, 0, 0, 33, 41, 49, 52, 66, 79, 83, 107, 128, 131, 149, 154, 162, 180, 183, 188, 194, 204, 215, 263, 267, 333, 333, 333, 338, 354, 362, 391, 406, 442, 448, 765, 772, 793, 800, 827, 832, 834, 870], "ζ = 1/4*": [26, 28, 39, 54, 58, 64, 68, 68, 80, 83, 108, 114, 126, 146, 159, 166, 178, 178, 179, 193, 202, 204, 258, 261, 330, 331, 340, 343, 353, 358, 397, 408, 444, 448, 766, 771, 793, 798, 826, 828, 845, 867], "ζ = 1/2": [37, 37, 51, 51, 71, 71, 83, 83, 95, 95, 114, 114, 119, 119, 162, 162, 173, 173, 183, 183, 197, 197, 257, 257, 329, 329, 349, 349, 350, 350, 406, 406, 447, 447, 768, 768, 795, 795, 826, 826, 858, 858]}}, "density_of_states": {"bin_width_cm-1": 50, "percent_of_modes": [7, 14, 12, 16, 5, 2, 8, 7, 8, 0, 0, 0, 0, 0, 0, 7, 11, 1], "percent_imaginary": 0.3}, "mean_frequency_cm-1": null, "zero_point_energy_meV_per_atom": null, "vibrational_entropy_J_per_K_mol_atoms": null, "isochoric_heat_capacity_J_per_K_mol_atoms": null}, "structure": {"cell": {"a": 6.1, "b": 9.677, "c": 7.206}, "sites": [["Ag", "4c", 0, 0.3146, 0.25], ["Sr", "4a", 0, 0, 0], ["As", "4c", 0, 0.647, 0.25], ["O", "8f", 0, 0.2521, 0.5593], ["O", "8g", 0.2231, 0.541, 0.25]], "relaxed_in": "r²SCAN", "starting_structure": "a calculated one, made by putting other elements into a structure from the Materials Project or the Crystallography Open Database and relaxing it with the learned potential PET-OMat"}, "ground_state": {"method": "r²SCAN", "program": "our DFT code", "energy_above_hull_meV_per_atom": 37, "magnetic_order": "none"}, "notes_on_the_results": {"notes": ["There are imaginary modes at 2 of the 6 wavevectors that were calculated. The lowest calculated mode is 25i cm⁻¹ at the zone-boundary point q = (1, 0, 0) ≡ (0, 1, 0). It has 60% of its kinetic energy on Ag, 19% on O and 15% on Sr. So the crystal would distort at 0 K, unless zero-point motion prevents it. Heat can make such a structure stable, which harmonic phonons can't show.", "The sums over the modes don't count as values, since they need every mode to be real. With every imaginary mode, which is 0.3% of all, taken as a real one of the same size, the sums over the zone give a mean frequency of 318 cm⁻¹, a zero-point energy of 59.1 meV per atom, and at 298 K an entropy of 27.2 and a heat capacity of 19.8 J/(K·mol of atoms). The lowest gap in the spectrum runs from 267 to 326 cm⁻¹."]}, "run_times": {"this_property": ["Our DFT code, r²SCAN single point (14 atoms, 128 k-points): 17 s on 4 vCPUs (AMD EPYC).", "Our DFT code, r²SCAN single point, 63 runs: from 9 s (14 atoms, 128 k-points) to 26 s (28 atoms, 64 k-points) on 16 vCPUs (AMD EPYC), summing to 19 min.", "Our DFT code, r²SCAN DFPT permittivity and Born charges with their ground state (14 atoms, 72 k-points, further k-points of its own for the field's response): 13 s on 16 vCPUs (AMD EPYC).", "phonopy, phonon spectrum and thermal properties from given force constants (14 atoms): 4 s on 4 vCPUs (AMD EPYC).", "phonopy, phonon density of states from given force constants (14 atoms): 3 s on 4 vCPUs (AMD EPYC).", "phonopy, phonon dispersion from given force constants (14 atoms): 2 s on 4 vCPUs (AMD EPYC).", "Together these used 5.3 vCPU-hours."]}}